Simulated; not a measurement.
{"formula": "Pd3GaBi2", "space_group": "Cmc2_1", "property": "relaxed structure and formation energy", "method": {"name": "r²SCAN", "program": "dft", "known_error": "On compounds other than oxides and halides in our tests, it missed measured formation enthalpies by 0.06 eV per atom and volumes by 1.6% on average. Its competing phases and elements may have used any of our builds. Put on one zero, their energies agreed within 0.13 meV per atom in nine of ten, but about one magnetic run in fifty ended in another state."}, "notes": ["A learned potential took the relaxation's first steps, and DFT finished it. No distortion of lower symmetry was looked for, except any that an order of spins or orbitals brings, so the crystal may be unstable against one.", "The values with spin–orbit coupling rest on a further run, with no atom moved. All the others leave it out. In our tests on four compounds of Pb, formation energies lay 0.12 eV per atom below measured enthalpies on average without the coupling, and 0.03 below with it.", "The hull is built from a list of measured and predicted phases of these elements, in the same method. Most of those were relaxed by a learned potential and then loosely by DFT, which in a few left the potential's cell as it was.", "In our tests the cohesive energies of 22 transition metals missed by 0.4 eV per atom on average, and a compound carries its elements' errors in proportion.", "Without spin–orbit coupling, which lowers free atoms of Tl, Pb, Bi and Po, the cohesive energy is too high.", "The states at the Fermi level are averaged over about 0.1 eV.", "A label such as Pd1 counts that element's sites, in the structure's order.", "The formation energy is relative to fcc Pd (ferromagnetic in r²SCAN, unlike the real metal; the moments lower that metal by about 10 meV per Pd atom), α-Ga and rhombohedral Bi.", "Our list of phases has no other structure of this formula, so none was compared."], "structure": {"cell": {"a": 11.879, "b": 6.967, "c": 5.851}, "sites": [["Pd", "4a", 0, 0.0535, 0], ["Pd", "8b", 0.1233, 0.4565, 0.0241], ["Ga", "4a", 0, 0.2953, 0.3203], ["Bi", "8b", 0.1704, 0.173, 0.7038]], "relaxed_in": "r²SCAN", "before_relaxation": {"source": "a calculated one from the Alexandria database", "space_group": "Cmc2_1", "cell": {"a": 11.974, "b": 6.986, "c": 5.921}, "sites": [["Pd", "4a", 0, 0.0544, 0], ["Pd", "8b", 0.1226, 0.4565, 0.0235], ["Ga", "4a", 0, 0.293, 0.3227], ["Bi", "8b", 0.1725, 0.1703, 0.7067]]}}, "values": {"formation_energy_eV_per_atom": -0.381, "energy_above_hull_meV_per_atom": 49, "cohesive_energy_eV_per_atom": 3.66, "band_gap_eV": 0.0, "states_at_fermi_level_per_eV_per_atom": 0.26, "unenhanced_sommerfeld_coefficient_mJ_per_K2_per_mol_of_atoms": 0.62, "density_g_per_cm3": 11.07, "volume_Å3_per_atom": 20.18, "magnetic_order": "none", "formation_energy_with_spin_orbit_eV_per_atom": -0.34, "band_gap_with_spin_orbit_eV": 0.0, "states_at_fermi_level_with_spin_orbit_per_eV_per_atom": 0.31, "dimensions_of_bonding": 3, "is_polar": true, "nearest_neighbours_Å": {"Pd–Ga": 2.52, "Pd–Bi": 2.78}, "neighbours": {"Pd1": "2 Ga at 2.52 and 2.65 Å, 4 Bi (2 at 2.79 and 2 at 2.83 Å) and 4 Pd (2 at 3.02 and 2 at 3.17 Å)", "Pd2": "2 Ga at 2.53 and 2.56 Å, 4 Bi (3 at 2.78 to 2.84 and 1 at 3.43 Å) and 4 Pd (1 at 2.93, 2 at 2.99 and 1 at 3.17 Å)", "Ga": "6 Pd at 2.52 to 2.65 Å and 2 Bi at 3.14 Å", "Bi": "6 Pd (5 at 2.78 to 2.84 and 1 at 3.43 Å) and 1 Ga at 3.14 Å"}, "shortest_distances_of_other_pairs_Å": {"Bi–Bi": 3.65}, "lowest_mixture_of_other_formulas": [{"formula": "PdBi2", "space_group": "Fm-3m", "share_of_atoms": 0.5, "formation_energy_eV_per_atom": -0.214, "structure_is_from": "Alexandria"}, {"formula": "Pd2Ga", "space_group": "Pnma", "share_of_atoms": 0.5, "formation_energy_eV_per_atom": -0.645, "structure_is_from": "the Materials Project"}], "energy_above_that_mixture_meV_per_atom": 49}, "notes_on_the_results": {"notes": ["The PdBi₂ in the mixture lies 18 meV per atom below a measured form, which is in space group C2/m (COD 9012855).", "No lower state came from starting with parallel spins."]}, "run_times": {"relaxation_and_ground_state": ["The learned potential PET-MAD, first guess at the structure, which DFT may not use (12 atoms): 15 s on 4 vCPUs (Intel Xeon).", "r²SCAN single point, 5 runs (12 atoms): from 27 s (120 k-points, light settings) to 61 s (120 k-points, spin-polarised, light settings) on 4 vCPUs (Intel Xeon), summing to 3.5 min.", "r²SCAN relaxation, 2 runs (12 atoms): 22 s (160 k-points, 6 steps) and 38 s (360 k-points, 5 steps) on 16 vCPUs (Intel Xeon).", "r²SCAN single point with band energies (12 atoms, 192 k-points, bands at 172 k-points): 45 s on 16 vCPUs (Intel Xeon).", "r²SCAN single point with density of states (12 atoms, 105 k-points, 840-point k-mesh for the density of states): 30 s on 16 vCPUs (Intel Xeon).", "r²SCAN+SOC single point with density of states (12 atoms, 105 k-points, 840-point k-mesh for the density of states): 88 s on 16 vCPUs (Intel Xeon).", "Together these used 75 vCPU-minutes."]}}